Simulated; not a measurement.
{"formula": "SrMnF4", "space_group": "I4/mcm", "property": "refractive index and optical absorption", "method": {"name": "r²SCAN+U by independent particles, moved to HSE06's gap, without excitons, local fields, phonons or spin–orbit coupling", "program": "dft", "known_error": "We have no test on magnets, and in our tests on 54 other crystals with direct gaps over 1.2 eV, it missed the refractive index measured below the gap by 3% on average."}, "notes": ["In a magnet one shift for all transitions is crude, and those within an ion's own shell, which colour many such crystals, are missing.", "The onsets share the error of HSE06's gap. We have no test on such salts of divalent manganese, and in our tests on ten ionic halides without moments, to which it gave 4 to 6 eV, HSE06 was 1.1 to 2.6 eV narrower than the measured band gap.", "The remaining notes are on the crystal's structure and ground state.", "In our tests on five chlorides and bromides, the gap in r²SCAN with a U was up to 1.5 eV too narrow. We have tested no fluoride, whose gap may be several eV too narrow.", "r²SCAN+U can choose the wrong magnetic order, or give one to a crystal that really has none."], "caution": "Some of these results are doubtful; see the notes after them.", "values": {"refractive_index_at_long_wavelengths": 1.49, "electronic_permittivity": 2.21, "refractive_index_at_589_nm": 1.5, "birefringence_at_long_wavelengths": 0.002, "birefringence_at_589_nm": 0.002, "abbe_number": 83, "onset_of_direct_absorption_at_1_per_μm_eV": 6.57, "onset_above_band_gap_eV": 1.49, "onset_of_direct_absorption_at_10_per_μm_eV": 6.64, "direct_absorption_at_589_nm_per_μm": 0, "efficiency_of_an_ideal_solar_cell_0.5_μm_thick_by_direct_absorption_percent": 0.0}, "structure": {"cell": {"a": 5.599, "c": 11.102}, "sites": [["Sr", "4a", 0, 0, 0.25], ["Mn", "4d", 0, 0.5, 0], ["F", "16l", 0.1991, 0.6991, 0.1212]], "relaxed_in": "r²SCAN+U (U = 1.7 eV on Mn)", "starting_structure": "a calculated one from the Open Quantum Materials Database"}, "ground_state": {"method": "r²SCAN+U", "program": "dft", "energy_above_hull_meV_per_atom": 47, "magnetic_order": "antiferromagnetic"}, "notes_on_the_results": {"notes": ["Every transition is moved up by 1.17 eV, which makes the least direct gap 5.18 eV, as in HSE06. The band gap in HSE06 is 5.08 eV, and without phonons nothing is absorbed between the two.", "The transition across r²SCAN+U's least direct gap, at Γ, is forbidden or nearly so: its Kane energy 2|p|²/m is under 0.01 eV. The first transition at that point whose mean Kane energy is 1 eV or more lies 2.99 eV higher.", "Direct absorption that is under 1 per μm, but can still matter in a thick piece, begins at the least direct gap of 5.18 eV.", "Some polarisation reaches 1 per μm at 6.56 eV, but from 6.76 to 7.18 eV none does, and only at 7.99 eV do they all. By axis, it is first reached at 6.56 eV across c and 7.99 eV along c. In between, the strongest absorption falls back to 0.16 per μm, at 6.86 eV.", "Up to 12 eV, the mean ε₂, smoothed by 0.1 eV, has peaks of 0.16 at 6.6 eV, 1.6 at 9.9 eV and 1.7 at 11.6 eV.", "A weaker band lies below the main absorption, and the onset at 1 per μm may be either's.", "The remaining notes are on the crystal's structure and ground state.", "Another structure of this formula, one from Alexandria in space group I4_1/a, lies 17 meV per atom below the crystal."]}, "run_times": {"this_property": ["HSE06 single point with band energies (12 atoms, 32 k-points, bands at 1 k-point, spin-polarised): 18 s on 16 vCPUs (Intel Xeon).", "r²SCAN+U single point with independent-particle optics (12 atoms, 245 k-points, 111 bands, k·p interpolation between the k-points, spin-polarised): 35 s on 16 vCPUs (Intel Xeon).", "r²SCAN+U single point with independent-particle optics (12 atoms, 245 k-points, 1 k-point for the optics, 42 empty bands, spin-polarised): 20 s on 16 vCPUs (Intel Xeon).", "Together these used 19 vCPU-minutes."]}}